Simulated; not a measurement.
{"formula": "KSr2F6", "space_group": "Immm", "property": "orbital make-up of the electronic states", "method": {"name": "r²SCAN, with Löwdin's projections of the states", "program": "our DFT code", "known_error": "In our tests on 61 crystals, our DFT code and VASP agreed within 0.05 eV on a centre and 1 point on a share nine times in ten, but another choice of orbitals often changes a share by 10 to 60% of itself, and typically moves a centre by 0.1 eV, or by 0.3 for an early metal's d and 0.7 for a metal's p."}, "notes": ["Our DFT code projects the states on free atoms' orbitals, made orthogonal by Löwdin's method, and our own script averages over energy, so counts and shares are approximate.", "A shell's centre is the mean energy of the middle 80% of its filled states, over all its element's atoms, and its marks are the means around their 10% and 90% points. Its count includes its share of the bonds, so a formally empty shell has one too.", "What a shell has below the lowest energy that is counted, as in the 2s bands of N, O and F, is left out, so its count can be short.", "Energies are from the valence-band top, and states are counted down to −12 eV, or −17 for K 3p. A shell may have gaps between its marks, so its centre is a mean and needn't be a level. Weight in a distant band can pull a mark far out, and the centre too.", "The shares of the highest filled and the lowest empty state are means over any states that are degenerate with them. Those within 0.3 eV can differ, since a flatter band nearby can outweigh that state.", "The rest of the states lies in shells that aren't named, such as most elements' outer s, or in no orbital, as between the atoms. Most metals' empty p shells aren't projected on, so their neighbours' counts and shares take in part of that weight.", "The empty d shell of Sr is projected on for the shares, and not for the counts.", "The d shell of Sr is wide enough to take in part of the neighbours' states, so its weight in the filled states can be too high.", "The remaining notes are on the crystal's structure and ground state.", "Where the moments lie on non-metals, the gap in r²SCAN can be far narrower than a hybrid functional's.", "r²SCAN can choose the wrong magnetic order, or give one to a crystal that really has none."], "caution": "The crystal's structure or ground state is in some doubt; see the notes after the results.", "values": {"filled_shells": {"K 3p": {"electrons_per_atom": 6.0, "centre_eV": -9.73, "lower_mark_eV": -9.9, "upper_mark_eV": -9.6}, "F 2p": {"electrons_per_atom": 5.7, "centre_eV": -1.1, "lower_mark_eV": -2.7, "upper_mark_eV": -0.2}}, "shares_within_0.3_eV_of_the_valence_band_top_percent": {"F 2p": 98, "Sr 4d": 1, "the rest": 2}, "shares_within_0.3_eV_of_the_conduction_band_bottom_percent": {"F 2p": 97, "the rest": 3}, "shares_of_the_highest_filled_state_percent": {"F 2p": 99, "the rest": 1}, "shares_of_the_lowest_empty_state_percent": {"F 2p": 94, "the rest": 6}, "other_spins_edge_below_the_valence_band_top_eV": 0.0, "other_spins_edge_above_the_conduction_band_bottom_eV": 6.15, "top_and_bottom_have_opposite_spins": true}, "structure": {"cell": {"a": 3.997, "b": 5.881, "c": 13.228}, "sites": [["K", "2a", 0, 0, 0], ["Sr", "4i", 0, 0, 0.3178], ["F", "4h", 0, 0.1666, 0.5], ["F", "8l", 0, 0.2524, 0.1702]], "relaxed_in": "r²SCAN", "starting_structure": "a calculated one from the Alexandria database"}, "ground_state": {"method": "r²SCAN", "program": "our DFT code", "energy_above_hull_meV_per_atom": 51, "magnetic_order": "ferromagnetic", "kind_of_order_is_decided_in_this_method": false}, "notes_on_the_results": {"notes": ["The highest energy at which K 3p holds most of the states is −9.62 eV, and the next band begins 4.65 eV above that.", "The remaining notes are on the crystal's structure and ground state.", "The magnetic order is undecided, since the lowest states are too close to rank with confidence.", "The gap depends on the order: in r²SCAN and on the same k-points, another state, with opposed spins and no net moment, has a gap that is 0.10 eV wider."]}, "run_times": {"this_property": ["Our DFT code, r²SCAN single point with density of states, 2 runs (9 atoms, 7×7×7 k-mesh, 15×15×15 k-mesh for the density of states, spin-polarised): 72 to 89 s each on 16 vCPUs (Intel Xeon).", "Of these, the runs added for the analysis of the shells (methods run: r²SCAN) used 19 vCPU-minutes.", "Of these, the runs added for the analysis of the band edges (methods run: r²SCAN) used 24 vCPU-minutes.", "A calculation may also rest on runs that weren't added for it."]}}